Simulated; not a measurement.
{"formula": "Zr6ON2", "space_group": "Pnnm", "property": "band gap", "method": {"name": "HSE06, without phonons or spin–orbit coupling", "program": "dft", "known_error": "In our tests HSE06 closed several narrow gaps, of up to 0.3 eV, and an optical one of 0.75 eV. A zero can also be false where the real crystal has a lower symmetry."}, "notes": ["The calculation keeps the crystal's symmetry, so it could miss a gap that needs orbitals or charges to order, or atoms to pair."], "structure": {"cell": {"a": 5.198, "b": 5.662, "c": 9.851}, "sites": [["Zr", "4g", 0.2396, 0.3345, 0], ["Zr", "8h", 0.2515, 0.8352, 0.17], ["O", "2a", 0, 0, 0], ["N", "4f", 0, 0.5, 0.1643]], "relaxed_in": "r²SCAN", "starting_structure": "a calculated one from the Alexandria database"}, "values": {"band_gap_eV": 0.0}, "ground_state": {"method": "r²SCAN", "program": "dft", "energy_above_hull_meV_per_atom": 35, "band_gap_eV": 0.0, "magnetic_order": "none"}, "run_times": {"this_property": ["HSE06 single point with band energies (18 atoms, 64 k-points, bands at 7 k-points): 5.1 min on 16 vCPUs (AMD EPYC)."]}}